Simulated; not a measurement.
{"formula": "Lu2Zn17", "space_group": "R-3m", "property": "plasma frequency and Fermi velocity", "method": {"name": "r²SCAN", "program": "The DFT code and BoltzTraP2 26.3.1", "known_error": "In our tests on 28 metals, its plasma frequencies missed the measured ones by 13% in the median and were mostly too high, most of all in the magnets Fe and FeSn, at 1.7 and 2.6 times the measured."}, "notes": ["BoltzTraP2 interpolated the bands from 552 irreducible k-points. The sums over the Fermi surface are at 300 K, without spin–orbit coupling. The plasma frequency is Drude's, unscreened. All electrons are taken to have one mean free path λ, which isn't calculated. Correlations that make electrons heavier are left out."], "structure": {"cell": {"a": 8.789, "c": 12.913}, "sites": [["Lu", "6c", 0, 0, 0.3346], ["Zn", "6c", 0, 0, 0.0998], ["Zn", "9d", 0.5, 0, 0.5], ["Zn", "18f", 0.2987, 0, 0], ["Zn", "18h", 0.1619, 0.8381, 0.4858]], "relaxed_in": "r²SCAN", "starting_structure": "a measured one from the Crystallography Open Database"}, "values": {"plasma_frequency_eV": 4.41, "rms_fermi_velocity_1e5_m_per_s": 7.47, "resistivity_times_mean_free_path_1e-16_ohm_m2": 19.8, "lowest_plasma_frequency_eV": 4.34, "highest_plasma_frequency_eV": 4.54, "resistivity_times_mean_free_path_along_best_axis_1e-16_ohm_m2": 19.2, "resistivity_times_mean_free_path_along_worst_axis_1e-16_ohm_m2": 20.1}, "ground_state": {"method": "r²SCAN", "program": "dft", "energy_above_hull_meV_per_atom": 0, "magnetic_order": "none"}, "notes_on_the_results": {"notes": ["The plasma frequency is 4.34 eV in the ab plane and 4.54 along c, with a root mean square of 4.41. On their own k-mesh, these sums have 0.20 states per eV and atom at the Fermi level.", "The resistivity times λ is 20.1 × 10⁻¹⁶ Ω m² in the ab plane and 19.2 along c, with a harmonic mean of 19.8."]}, "run_times": {"this_property": ["r²SCAN single point with band energies, 7 runs (19 atoms, 175 k-points): from 15 s (bands at 44 k-points) to 69 s (bands at 552 k-points) on 16 vCPUs (AMD EPYC), summing to 4.6 min.", "BoltzTraP2, band interpolation and Boltzmann transport, 4 runs (19 atoms, 6 bands): from 6 s (98 irreducible k-points) to 8 s (552 irreducible k-points) on 4 vCPUs (AMD EPYC), summing to 29 s.", "Together these used 76 vCPU-minutes."]}}